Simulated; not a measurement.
{"formula": "SbI3Br2Cl6", "space_group": "P-1", "property": "effective masses", "method": {"name": "r²SCAN+rVV10 without spin–orbit coupling or phonons, as the bare bands' conductivity masses, averaged over each edge's carriers at 300 K", "program": "The DFT code and BoltzTraP2 26.3.1", "known_error": "We have no test on crystals of molecules, whose masses depend strongly on the functional, and whose real carriers often hop as small polarons."}, "notes": ["A carrier's mass is the harmonic mean over directions.", "The distance to the next band is the least at one k-point, among the states within 0.1 eV of the edge.", "Spin–orbit coupling on its heavy atoms can change the masses markedly.", "Coordinates of k are in the reciprocal axes of the conventional cell."], "caution": "The crystal's structure or ground state is in some doubt; see the notes after the results.", "structure": {"cell": {"a": 7.147, "b": 7.251, "c": 7.714, "alpha": 88.02, "beta": 83.32, "gamma": 81.6}, "sites": [["Sb", "1a", 0, 0, 0], ["I", "1g", 0, 0.5, 0.5], ["I", "2i", 0.3345, 0.2688, 0.3292], ["Br", "2i", 0.489, 0.7509, 0.4066], ["Cl", "2i", 0.098, 0.9765, 0.6982], ["Cl", "2i", 0.1539, 0.2788, 0.0061], ["Cl", "2i", 0.2881, 0.8055, 0.0568]], "relaxed_in": "r²SCAN+rVV10", "starting_structure": "a measured one from the Crystallography Open Database"}, "values": {"electron_mass_mₑ": 2.7, "electron_masses_by_direction_mₑ": {"at 8° from c": 1.6, "at 11° from the normal to the bc plane": 2.6, "at 2° from the normal to the ac plane": 7.4}, "electron_density_of_states_mass_mₑ": 3.9, "effective_density_of_conduction_states_at_300_K_per_cm3": 1.9e+20, "conduction_bottom_at": "near k = (0.12, 0.02, 0.12)", "distance_to_the_next_conduction_band_eV": 0.53, "hole_mass_mₑ": 3.0, "hole_masses_by_direction_mₑ": {"at 4° from [1−10]": 1.3, "at 14° from [110]": 5.9, "at 14° from the normal to the ab plane": 12}, "hole_density_of_states_mass_mₑ": 5.5, "effective_density_of_valence_states_at_300_K_per_cm3": 3.2e+20, "valence_top_at": "near k = (0.21, −0.12, 0.07)", "distance_to_the_next_valence_band_eV": 0.2}, "ground_state": {"method": "r²SCAN+rVV10", "program": "dft", "energy_above_hull_meV_per_atom": 0, "magnetic_order": "none"}, "notes_on_the_results": {"notes": ["The remaining notes are on the crystal's structure and ground state.", "In our tests on crystals of molecules, so narrow a gap in r²SCAN+rVV10 was typically 25 to 40% narrower than HSE06's, which may itself be too narrow."]}, "run_times": {"this_property": ["r²SCAN+rVV10 single point with band energies, 5 runs (12 atoms, 36 k-points): from 9 s (bands at 74 k-points) to 19 s (bands at 320 k-points) on 16 vCPUs (AMD EPYC), summing to 79 s.", "r²SCAN+rVV10 single point with band energies (12 atoms, 36 k-points, bands at 2 k-points): 14 s on 4 vCPUs (AMD EPYC).", "BoltzTraP2, band interpolation and Boltzmann transport (12 atoms, 3 bands, 596 irreducible k-points): 6 s on 4 vCPUs (Intel Xeon).", "Together these used 22 vCPU-minutes."]}}